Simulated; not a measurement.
{"material": "amorphous SiO₂/largely crystalline HfO₂ with an oxide layer of Al", "family": "dipole layers between amorphous silica and largely crystalline hafnia", "design": {"dopant": "Al", "codopant": null, "share": 50}, "added_cations_1e14_per_cm2": {"Al": 7.26}, "method": "Learned potentials made this structure. NEP89 quenched the two films, and PET-MAD relaxed them, and then, with every mass set to 25 u, melted the middle of the stack at 5000 K, held it at 3200 K for 4.5 ps, cooled it to 1400 K in 9 ps and then to 100 K, and relaxed it. r²SCAN at 500 eV (PAW, Γ point, dipole correction) then relaxed it for up to 12 steps, towards 0.12 eV/Å. Atoms tagged 0 stayed where the potentials put them, and those tagged 2 moved as one body. The undoped stacks' and crystalline oxides' values were calculated beforehand in the DFT code, with the same PAW files. A threshold shift is the vacuum step of a blank, which is the same stack with a layer of HfO₂, less this stack's.", "check_against_measurements": "This method missed its check: for six elements, differences between mean shifts were 0.32 V off, where 0.25 was allowed and predicting no change gives 0.44. That supports a large change's direction, and not its size. The other quantities are unchecked. Measured with Al alone, in other stacks: +40 mV for each 10¹⁴/cm² (Suarez-Segovia et al., IEEE Electron Device Letters), and +0.12 V for 0.56 nm of its oxide (Zheng et al., IEEE Transactions on Electron Devices, 2022).", "limits": "There is no silicon channel, gate metal or fixed charge, and the layer was put at the interface by hand. The potentials have no explicit long-range electrostatics. PET-MAD's energies favour large dipoles more than r²SCAN's do, so it probably exaggerates differences between layers. The slab's free faces can set its gap. The melt's height is fixed by an assumed volume for each oxide, which the added thickness mostly repeats.", "note": "This is one small glass. Its step scatters from glass to glass by 0.6 to 1.2 V, depending on the layer, so only the mean of many is a prediction. A state's shares are as the DFT code divides it among the atoms, and another division would give other shares.", "zero_of_the_shifts": "The blank only adds HfO₂ to HfO₂, which should shift nothing, yet its vacuum step lies 0.26 ± 0.05 V from that of the stack with no layer, for an unknown cause. So the zero of these shifts is unsure by about that much, and those from the blank were mostly more negative than the measured ones.", "threshold_shift_of_all_cells_V": {"mean": 0.183, "standard_error": 0.08, "cells": 128, "mean_from_the_stack_with_no_layer": 0.448}, "r2SCAN": {"vacuum_step_hafnia_less_silica_eV": -0.908, "slab_gap_eV": 4.482, "highest_filled_state_shares": {"O": 0.95, "Si": 0.02, "Hf": 0.02, "Al": 0.01}, "lowest_empty_state_shares": {"O": 0.4, "Si": 0.0, "Hf": 0.6, "Al": 0.0}, "threshold_shift_V": -0.475, "largest_force_left_eV_per_angstrom": 1.592, "dopants": {"Al": {"effective_coordination_number": 4.24, "oxygen_bond_angstrom": 1.807, "share_of_its_oxygens_on_Si": 0.18, "share_of_its_oxygens_on_Hf": 0.73}}, "Si_O_Si_bridges": 45, "oxygens_on_one_Si": 6, "O_O_bonds": 0}, "structure_from_the_learned_potentials": {"cell_angstrom": [10.5, 10.5, 29.0], "elements": "O O O O O O O O Si O Si O O O Si O Si O O Si O Si O O Si Si Si O O O Si O O O Si O Si O O O Si O O O O O O O O Si Si Si Si O Si O O O O Si O O Si O Si O Si O O O Si Si Hf O O Hf Hf O O O O Hf O O O O O Hf O Hf O O O O Hf O O Hf O Hf O Hf O O O O O O Hf O O O O Hf Hf Hf O Hf O O Hf O O O Hf O Hf O O O Hf Hf O O Hf O Hf O O O Hf O Hf O Al O Al O O Al O Al O Al O O O Al O O O O Al Al", "tags": "00101010110110110010100000011110010101010110100010100010111100111010101121212222121221211112112121121212221122221211212211212212212211211112121111111111111111111111", "positions_angstrom": [[5.346, 7.885, 5.764], [6.791, 5.822, 6.165], [7.687, 8.184, 12.059], [0.037, 2.566, 6.98], [6.25, 6.007, 12.353], [3.437, 4.273, 8.399], [8.843, 5.297, 12.364], [1.665, 0.792, 6.012], [3.806, 8.766, 11.624], [6.836, 1.21, 10.6], [1.586, 2.216, 6.774], [7.29, 4.809, 10.239], [10.157, 7.956, 10.933], [2.336, 8.826, 7.511], [7.348, 10.384, 9.706], [1.702, 3.306, 10.207], [7.77, 0.373, 6.613], [4.191, 5.452, 6.141], [6.934, 3.481, 12.571], [1.474, 7.513, 7.987], [5.243, 1.638, 12.548], [8.383, 5.905, 6.434], [7.542, 0.557, 8.209], [5.347, 9.317, 7.961], [9.937, 8.491, 6.224], [5.214, 8.133, 9.075], [2.143, 9.734, 6.15], [0.251, 3.528, 12.265], [5.004, 8.313, 12.626], [4.091, 8.041, 10.194], [9.051, 8.917, 11.628], [5.153, 6.782, 8.16], [8.458, 3.424, 8.3], [10.214, 1.427, 14.364], [2.932, 2.97, 9.214], [3.7, 10.378, 11.465], [5.375, 6.476, 6.563], [6.908, 7.466, 14.416], [8.534, 5.994, 8.06], [2.231, 8.317, 11.913], [9.028, 3.075, 6.802], [7.868, 1.101, 13.028], [9.879, 4.875, 10.051], [8.937, 9.77, 6.314], [0.973, 5.984, 11.849], [9.098, 7.178, 5.688], [3.725, 9.862, 5.708], [1.899, 6.135, 7.207], [8.729, 10.011, 10.47], [8.52, 4.809, 9.17], [6.46, 7.56, 12.92], [2.922, 4.879, 6.968], [5.168, 9.394, 6.332], [10.449, 7.977, 7.679], [8.563, 1.217, 14.512], [0.84, 8.941, 5.445], [6.493, 8.955, 9.87], [2.752, 2.258, 12.352], [9.824, 9.423, 12.956], [1.324, 2.525, 11.583], [6.382, 10.398, 5.899], [2.355, 1.893, 8.161], [1.155, 7.391, 11.06], [4.074, 2.215, 10.127], [6.775, 1.802, 12.099], [8.192, 1.866, 6.105], [3.95, 1.481, 11.593], [2.261, 3.598, 6.177], [1.673, 7.196, 9.55], [8.988, 4.465, 5.95], [10.264, 4.934, 11.632], [7.34, 4.956, 11.849], [3.836, 2.439, 23.129], [5.168, 3.325, 15.286], [2.546, 4.192, 23.499], [5.436, 7.455, 18.257], [1.17, 4.191, 22.03], [0.048, 9.442, 21.733], [7.828, 5.934, 21.539], [7.822, 9.436, 21.538], [4.077, 5.946, 17.86], [3.832, 9.439, 23.13], [6.965, 7.921, 16.893], [5.301, 5.94, 21.732], [4.986, 7.689, 23.551], [6.62, 4.154, 19.915], [2.574, 9.44, 21.547], [5.185, 4.196, 18.32], [3.895, 0.801, 19.42], [0.063, 4.238, 18.311], [6.23, 2.442, 17.998], [7.792, 7.688, 23.491], [6.67, 0.668, 19.931], [7.201, 10.143, 17.816], [1.169, 7.692, 22.031], [4.535, 9.229, 18.029], [2.541, 0.69, 23.501], [2.874, 9.316, 19.4], [0.922, 0.772, 16.682], [3.838, 5.939, 23.127], [9.246, 0.917, 19.553], [6.421, 4.191, 22.024], [1.413, 0.41, 19.757], [10.233, 7.692, 23.555], [4.988, 4.19, 23.552], [2.544, 7.692, 23.503], [0.016, 3.782, 16.091], [1.431, 4.299, 19.916], [9.081, 9.439, 23.122], [2.578, 5.943, 21.546], [0.05, 2.442, 21.733], [5.297, 9.442, 21.735], [6.557, 5.678, 17.976], [9.082, 2.441, 23.123], [5.374, 0.578, 18.064], [0.832, 0.053, 13.318], [4.984, 0.691, 23.554], [2.666, 2.483, 19.414], [7.791, 0.692, 23.487], [10.231, 0.69, 23.551], [0.146, 7.72, 17.832], [0.91, 2.426, 18.409], [7.794, 4.193, 23.5], [9.195, 7.618, 19.258], [6.414, 0.691, 22.022], [7.824, 2.448, 21.539], [8.225, 9.641, 19.485], [0.053, 5.942, 21.738], [10.235, 4.189, 23.553], [3.9, 4.181, 19.819], [1.167, 0.691, 22.029], [9.082, 5.938, 23.125], [8.822, 2.904, 17.688], [8.016, 2.649, 15.084], [6.416, 7.691, 22.021], [6.713, 7.706, 19.827], [2.698, 5.993, 19.423], [1.403, 7.769, 19.803], [9.704, 9.666, 17.902], [2.576, 2.437, 21.548], [8.029, 5.892, 19.362], [5.298, 2.442, 21.734], [7.856, 2.481, 19.386], [9.185, 4.256, 19.795], [7.806, 6.799, 15.802], [3.962, 0.694, 16.439], [0.197, 0.722, 18.408], [7.624, 5.043, 15.334], [0.748, 1.031, 11.555], [8.26, 9.262, 16.618], [2.327, 2.42, 15.014], [6.66, 3.717, 14.615], [9.336, 7.807, 16.157], [3.784, 2.432, 15.902], [1.907, 9.008, 17.53], [3.59, 3.025, 17.597], [9.081, 5.524, 17.483], [0.786, 2.27, 15.697], [2.103, 9.841, 14.577], [8.243, 10.444, 15.356], [1.207, 5.96, 17.942], [3.95, 7.594, 19.799], [2.356, 10.265, 16.258], [8.773, 3.998, 16.295]]}, "structure_after_r2SCAN": {"cell_angstrom": [10.5, 10.5, 29.0], "elements": "O O O O O O O O Si O Si O O O Si O Si O O Si O Si O O Si Si Si O O O Si O O O Si O Si O O O Si O O O O O O O O Si Si Si Si O Si O O O O Si O O Si O Si O Si O O O Si Si Hf O O Hf Hf O O O O Hf O O O O O Hf O Hf O O O O Hf O O Hf O Hf O Hf O O O O O O Hf O O O O Hf Hf Hf O Hf O O Hf O O O Hf O Hf O O O Hf Hf O O Hf O Hf O O O Hf O Hf O Al O Al O O Al O Al O Al O O O Al O O O O Al Al", "tags": "00101010110110110010100000011110010101010110100010100010111100111010101121212222121221211112112121121212221122221211212211212212212211211112121111111111111111111111", "positions_angstrom": [[5.346, 7.885, 5.764], [6.791, 5.822, 6.165], [7.678, 8.187, 12.089], [0.037, 2.566, 6.98], [6.147, 6.06, 12.213], [3.437, 4.273, 8.399], [8.698, 5.234, 12.361], [1.665, 0.792, 6.012], [3.772, 8.782, 11.599], [6.612, 1.161, 10.499], [1.586, 2.216, 6.774], [7.24, 4.871, 10.151], [10.2, 8.196, 11.084], [2.336, 8.826, 7.511], [7.294, 10.365, 9.69], [1.661, 3.242, 10.202], [7.77, 0.373, 6.613], [4.191, 5.452, 6.141], [6.671, 3.481, 12.32], [1.474, 7.513, 7.987], [5.118, 1.63, 12.597], [8.383, 5.905, 6.434], [7.542, 0.557, 8.209], [5.347, 9.317, 7.961], [9.937, 8.491, 6.224], [5.214, 8.133, 9.075], [2.143, 9.734, 6.15], [0.231, 3.6, 12.311], [5.008, 8.409, 12.576], [4.063, 8.09, 10.151], [8.996, 9.066, 11.743], [5.153, 6.782, 8.16], [8.458, 3.424, 8.3], [9.383, 1.346, 14.84], [2.932, 2.97, 9.214], [3.621, 10.391, 11.416], [5.375, 6.476, 6.563], [6.731, 7.366, 14.375], [8.534, 5.994, 8.06], [2.301, 8.2, 11.943], [9.028, 3.075, 6.802], [7.67, 1.106, 12.887], [9.846, 4.87, 10.079], [8.937, 9.77, 6.314], [0.818, 6.059, 11.876], [9.098, 7.178, 5.688], [3.725, 9.862, 5.708], [1.899, 6.135, 7.207], [8.645, 10.098, 10.522], [8.52, 4.809, 9.17], [6.403, 7.564, 12.864], [2.922, 4.879, 6.968], [5.168, 9.394, 6.332], [10.449, 7.977, 7.679], [7.818, 1.057, 14.508], [0.84, 8.941, 5.445], [6.516, 8.89, 9.845], [2.699, 2.314, 12.393], [9.546, 9.727, 13.082], [1.26, 2.557, 11.626], [6.382, 10.398, 5.899], [2.355, 1.893, 8.161], [1.115, 7.46, 11.109], [4.04, 2.242, 10.168], [6.596, 1.825, 11.963], [8.192, 1.866, 6.105], [3.839, 1.477, 11.61], [2.261, 3.598, 6.177], [1.584, 7.234, 9.569], [8.988, 4.465, 5.95], [10.159, 4.967, 11.673], [7.208, 4.959, 11.764], [2.824, 2.371, 23.03], [4.184, 3.208, 15.078], [1.535, 4.124, 23.4], [4.43, 7.351, 18.116], [0.159, 4.123, 21.93], [-0.963, 9.373, 21.634], [6.816, 5.866, 21.44], [6.811, 9.368, 21.439], [3.046, 5.847, 17.779], [2.821, 9.371, 23.031], [5.942, 7.7, 16.695], [4.29, 5.872, 21.632], [3.975, 7.621, 23.451], [5.596, 4.065, 19.826], [1.563, 9.371, 21.448], [4.169, 4.101, 18.224], [2.938, 0.742, 19.281], [-0.98, 4.239, 18.174], [5.243, 2.367, 17.885], [6.781, 7.62, 23.392], [5.724, 0.587, 19.805], [6.306, 9.948, 17.707], [0.158, 7.624, 21.932], [3.586, 9.163, 17.925], [1.53, 0.621, 23.402], [1.967, 9.234, 19.363], [0.302, 0.496, 16.796], [2.827, 5.871, 23.028], [8.301, 0.917, 19.486], [5.41, 4.123, 21.925], [0.476, 0.5, 19.714], [9.221, 7.624, 23.455], [3.977, 4.122, 23.453], [1.533, 7.624, 23.403], [-0.909, 3.766, 16.03], [0.397, 4.147, 19.783], [8.069, 9.371, 23.023], [1.566, 5.875, 21.447], [-0.961, 2.374, 21.634], [4.285, 9.374, 21.635], [5.521, 5.576, 17.917], [8.071, 2.372, 23.024], [4.503, 0.474, 18.001], [0.425, 0.493, 13.706], [3.973, 0.623, 23.455], [1.655, 2.389, 19.278], [6.78, 0.624, 23.388], [9.22, 0.622, 23.452], [-0.75, 7.756, 17.851], [-0.047, 2.411, 17.977], [6.782, 4.125, 23.401], [8.181, 7.54, 19.193], [5.402, 0.623, 21.923], [6.813, 2.38, 21.44], [7.328, 9.584, 19.405], [-0.958, 5.874, 21.639], [9.224, 4.121, 23.454], [2.874, 4.064, 19.708], [0.156, 0.623, 21.93], [8.071, 5.87, 23.026], [7.846, 2.788, 17.574], [7.047, 2.437, 14.998], [5.405, 7.623, 21.922], [5.684, 7.607, 19.709], [1.687, 5.905, 19.336], [0.411, 7.727, 19.76], [8.885, 9.642, 17.973], [1.565, 2.369, 21.448], [6.981, 5.846, 19.286], [4.287, 2.374, 21.634], [6.876, 2.434, 19.289], [8.158, 4.216, 19.659], [7.074, 6.511, 15.887], [3.205, 0.621, 16.343], [-0.717, 0.648, 18.373], [6.642, 4.831, 15.224], [0.633, 1.094, 11.788], [7.164, 9.047, 16.392], [1.312, 2.124, 14.96], [5.729, 3.506, 14.488], [8.453, 7.772, 16.261], [2.878, 2.294, 15.773], [1.102, 8.77, 17.513], [2.565, 2.958, 17.423], [7.968, 5.436, 17.279], [-0.04, 2.188, 16.154], [1.559, 9.723, 14.593], [7.217, 10.267, 15.172], [0.172, 5.912, 17.901], [2.959, 7.502, 19.695], [1.697, 10.014, 16.3], [7.821, 3.783, 16.126]]}, "run_times": ["melt and quench of 2 cells with the learned potential PET-MAD, 64 runs (164 atoms): 2,243 to 5,578 s each on 4 vCPUs (AMD EPYC, Intel Xeon).", "r²SCAN relaxation, 128 runs (164 atoms): 92 to 671 s each on 16 vCPUs (AMD EPYC, Intel Xeon).", "HSE06 single point, 4 runs (164 atoms): 344 to 856 s each on 16 vCPUs (AMD EPYC, Intel Xeon)."]}